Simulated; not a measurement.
{"formula": "CaBiO3", "space_group": "P2_1/c", "property": "point defect", "of": {"defect": "Bi vacancy", "site": ["Bi", "2a", 0, 0, 0]}, "method": {"name": "HSE06 supercell at one k-point, with the atoms held where r²SCAN left them after a search in PBEsol, and corrected for its size", "program": "VASP 6.6.1, with our DFT code for the band gap and the permittivities, and pydefect 0.10.1 for the correction", "known_error": "This sort of defect wasn't checked systematically, but donors' levels deeper than 0.1 eV were 0.3 eV from measured ones on average, and anion vacancies' 0.5 eV."}, "notes": ["The remaining notes are on the crystal's structure and ground state.", "With spin–orbit coupling a gap in r²SCAN is usually too narrow, so it needn't be nearer the real one than the gap without."], "caution": "Some of these results are doubtful; see the notes after them.", "values": {"host_band_gap_eV": 1.58, "stable_charges": null, "transition_levels": [{"charges": "+3/-1", "above_valence_band_eV": null, "below_conduction_band_eV": null}]}, "structure": {"cell": {"a": 5.744, "b": 6.015, "c": 10.08, "beta": 124.4}, "sites": [["Ca", "4e", 0.2279, 0.0565, 0.7443], ["Bi", "2a", 0, 0, 0], ["Bi", "2d", 0.5, 0, 0.5], ["O", "4e", 0.1396, 0.1805, 0.4396], ["O", "4e", 0.2457, 0.7087, 0.4212], ["O", "4e", 0.397, 0.0693, 0.265]], "relaxed_in": "r²SCAN", "starting_structure": "a calculated one from the Materials Project"}, "ground_state": {"method": "r²SCAN", "program": "our DFT code", "energy_above_hull_meV_per_atom": 20, "magnetic_order": "none"}, "notes_on_the_results": {"notes": ["The perfect crystal gains by a distortion that a defect or a carrier set off in another calculation, so it is probably unstable at 0 K, and these numbers are for the undistorted form.", "Charges from +3 to −1 were calculated, in a supercell of 80 atoms whose images lie 11.5 Å apart. There, at one mean-value k-point, away from Γ, VASP relaxed 16 defect structures with PBEsol, and then, with r²SCAN, the best at each charge that the defect held. A relaxation stops, often at its first step in the second functional, once it is predicted to gain under 4 meV more in the first or 8 meV in the second, and that gain is counted. One that runs out of steps may have up to 50 meV left. The size correction (after Kumagai and Oba) uses a static permittivity taken as 26 to over 200 by axis. In our DFT code's perturbation theory with r²SCAN a polar vibration is imaginary, at 44i cm⁻¹, so the crystal has no static permittivity of its own, and that vibration is taken as real and very soft. Of two sites it is on the one that is lowest at a charge of +1, by 0.44 eV in PBEsol. Its other charges were started only there, and on another site its levels may differ.", "VASP then ran HSE06 on three of the defect's structures and on the perfect cell, with the atoms held. Those are the states that were stable in r²SCAN or might become so, and the hybrid hasn't tested any other charge. The valence-band top is the perfect cell's highest level, moved by r²SCAN's step from its k-point to the true top, and the gap of 1.6 eV is HSE06's by our DFT code. These values leave out spin–orbit coupling, which narrows the ground state's gap by 0.10 eV.", "As the Fermi level rises through the gap, the defect's charge seems to go from +3 to −1. (+3/−1) isn't settled: at a charge of +2, its electron might trap itself in so polar a crystal, and no distortion that would trap it was calculated. Whatever that state's energy, the charges +3 and +1 cross 0.61 eV above the valence-band top and 0.97 eV below the conduction-band bottom. The charge of +3 may not be stable at all, since the state at a charge of 0 may lie lower. The charge of −1 may not be stable at all, since the state at a charge of +2 may lie lower.", "Counting from the valence-band top, the study from r²SCAN's energies, in the same gap, has (+3/−1) unsettled at 0.64 eV.", "At a charge of −1, its 6 nearest O (at first 2.29 to 2.37 Å away) move about 0.1 Å outwards. At a charge of +3, its 6 nearest O (at first 2.29 to 2.37 Å away) move about 0.05 Å outwards.", "At a charge of +3, HSE06 leaves a force of 0.7 eV/Å, net of any in the perfect cell, on an atom, so that state might gain up to some tenths of an eV by relaxing.", "At a charge of −1 at least one starting structure didn't settle, or rearranged the whole cell, and is left out. Not every starting structure settled in the search for a distortion that traps a hole at a charge of −1, so a lower state at a charge of 0 may have been missed.", "These further numbers aren't settled. By HSE06's own states, at +3, +1 and −1, (+3/−1) lies 0.53 eV above the valence-band top.", "The remaining notes are on the crystal's structure and ground state.", "The crystal lies 20 meV per atom above another structure of this formula, one from OQMD in space group R3.", "At its size, the gap in r²SCAN is typically 20 to 40% too narrow, by our tests, and can be under half the real one."]}, "run_times": {"this_property": ["Our DFT code, r²SCAN single point (20 atoms, 36 k-points): 12 s on 4 vCPUs (AMD EPYC).", "Our DFT code, HSE06 single point with band energies (20 atoms, 60 k-points, bands at 7 k-points): 5.2 min on 16 vCPUs (AMD EPYC).", "Our DFT code, r²SCAN single point with band energies (20 atoms, 64 k-points, bands at 4 k-points): 20 s on 4 vCPUs (AMD EPYC).", "Our DFT code, r²SCAN DFPT Γ-point phonons, permittivity and Born charges with their ground state (20 atoms, 60 k-points, further k-points of its own for the field's response): 1.8 min on 16 vCPUs (AMD EPYC).", "pydefect, finite-size charge corrections, 19 runs: 2 to 4 s each on 4 vCPUs, summing to 61 s.", "Its runs, timed or not, include those on the perfect crystal, and the semilocal search for the defect's structures."]}}